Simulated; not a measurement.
{"formula": "BiAlCrO6", "space_group": "P4_2nm", "property": "altermagnetism and spin splitting", "method": {"name": "r²SCAN", "program": "dft", "known_error": "Its classing of a given order agreed with a second analysis for all 137 antiferromagnets in our tests, so it is as sure as the calculated order and structure."}, "notes": ["The values leave out spin–orbit coupling.", "The remaining notes are on the crystal's structure and ground state.", "r²SCAN can choose the wrong magnetic order, or give one to a crystal that really has none."], "caution": "The crystal's structure or ground state is in some doubt; see the notes after the results.", "structure": {"cell": {"a": 4.56, "c": 9.142}, "sites": [["Bi", "2a", 0, 0, 0], ["Al", "2a", 0, 0, 0.3347], ["Cr", "2a", 0, 0, 0.6682], ["O", "4c", 0.1783, 0.1783, 0.4993], ["O", "4c", 0.206, 0.206, 0.1798], ["O", "4c", 0.2043, 0.2043, 0.8205]], "relaxed_in": "r²SCAN", "starting_structure": "a calculated one from the Alexandria database"}, "values": {"is_altermagnet": false, "largest_spin_moment_within_a_sphere_μB": 1.67, "best_other_order_less_best_altermagnet_meV_per_magnetic_atom": -4.6}, "ground_state": {"method": "r²SCAN", "program": "dft", "energy_above_hull_meV_per_atom": 158, "magnetic_order": "antiferromagnetic"}, "notes_on_the_results": {"notes": ["In the calculated order, spins are opposed in all of the Cr–Cr pairs at 4.56 Å and in half at 5.59 Å. The real crystal's pattern can be another.", "It isn't an altermagnet, since a translation takes one spin's atoms to the other's, which makes the two spins' bands the same at every k-point. Of the orders that were searched, the best altermagnet lies 4.6 meV per Cr higher.", "The remaining notes are on the crystal's structure and ground state.", "The ground state's band edges weren't searched for again with spin–orbit coupling, so its gap with that may be too wide.", "Without a U, the gap in r²SCAN of a compound with moments on an open d shell can be several times too narrow."]}}